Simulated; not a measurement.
{"formula": "Ru4Rh5", "space_group": "I4/mmm", "property": "electric field gradients and quadrupole couplings", "method": {"name": "r²SCAN", "program": "dft", "known_error": "In our tests on 74 crystals, 83 quadrupole couplings of various elements lay typically 10% from the measured ones, and within 25% four times in five, though small ones can be far off."}, "notes": ["The gradients are for atoms at rest. Vzz is the tensor's principal value of largest size. A coupling is the size of eQVzz/h, for the isotope's tabulated quadrupole moment Q (Stone, IAEA, INDC(NDS)-0833, 2021). A site's number counts its element's sites in the structure's order."], "caution": "Some of these results are doubtful; see the notes after them.", "structure": {"cell": {"a": 8.047, "c": 3.79}, "sites": [["Ru", "8i", 0.3399, 0, 0], ["Rh", "2a", 0, 0, 0], ["Rh", "8h", 0.3318, 0.3318, 0]], "relaxed_in": "r²SCAN", "starting_structure": "a calculated one from the Alexandria database"}, "values": {"sites": {"Ru": {"Vzz_1e21_V_per_m2": -0.23, "asymmetry": 0.11, "Vzz_axis": "at right angles to c (towards a neighbouring Rh)", "isotope": "101Ru", "quadrupole_coupling_size_MHz": 2.55, "highest_NQR_line_MHz": 0.762}, "Rh1": {"Vzz_1e21_V_per_m2": -0.66, "asymmetry": 0.0}, "Rh2": {"Vzz_1e21_V_per_m2": 1.49, "asymmetry": 0.23}}}, "ground_state": {"method": "r²SCAN", "program": "dft", "energy_above_hull_meV_per_atom": 24, "magnetic_order": "none"}, "notes_on_the_results": {"notes": ["At Ru, a coarser mesh of k-points changes the gradient by 8%.", "Among the atoms of Ru, Vzz lies along 2 different directions.", "By Löwdin's projections, Ru's d orbitals hold 7.15 electrons, and dxy + dx²−y² − (dxz + dyz)/2 − dz² is −0.01, with z along the axis of Vzz. These counts move charge from anions to cations, so they compare only between sites with like neighbours, and to about 0.03 electron. A positive imbalance makes Vzz more positive, but uneven p orbitals, which aren't counted, often outweigh it.", "At Rh1 and Rh2, a coarser mesh of k-points may change the gradient by up to a quarter, or by 0.04 × 10²¹ V/m² where it is small."]}, "run_times": {"this_property": ["r²SCAN single point with electric field gradients (9 atoms, 3,000 k-points): 13 s on 16 vCPUs (AMD EPYC).", "r²SCAN single point with electric field gradients (9 atoms, 1,536 k-points): 17 s on 4 vCPUs (AMD EPYC).", "r²SCAN single point (9 atoms, 648 k-points): 16 s on 4 vCPUs (AMD EPYC).", "Together these used 5.7 vCPU-minutes."]}}